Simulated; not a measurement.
{"formula": "Y3Au4Ge2Si2", "space_group": "Immm", "property": "optical response and colour of a metal", "method": {"name": "r²SCAN", "program": "dft", "known_error": "In our tests on 21 metals, its reflectance near 633 nm missed the measured one by 4 percentage points in the median, but by 19 to 28 in copper, TiN and AuAl₂, and in an earlier test by 38 in VN."}, "notes": ["The spectrum is that of independent particles, without local fields or spin–orbit coupling. The free electrons' damping isn't calculated, but taken as 0.1 eV. The transitions between bands are smeared by 0.1 eV, and their lifetimes, which would smooth peaks and dips, are left out.", "A reflectance is a flat surface's at normal incidence, and the colour is that of its mirror reflection in daylight. They and ε are means over polarisations. The film is free-standing and has that mean ε, and the sunlight is AM1.5G. The sphere is far smaller than the wavelength, and a value for a range is a mean over photon energy.", "r²SCAN puts the filled d bands of Au too high, so any transitions from them begin too low, in a true metal by some tenths of an eV.", "The lowest plasmon is taken as the first energy at which ε₁ rises through zero with an ε₂ under 2, or under 5 if that zero is sharp. The strongest peak of energy loss can lie far higher. Over 8 eV ε₁ often grazes zero, so the plasmon can be many eV wide, and another zero could have counted. Its energy hasn't been tested against measurement."], "structure": {"cell": {"a": 4.282, "b": 6.934, "c": 14.396}, "sites": [["Y", "2a", 0, 0, 0], ["Y", "4j", 0.5, 0, 0.3737], ["Au", "8l", 0, 0.2992, 0.3284], ["Ge", "4h", 0, 0.1857, 0.5], ["Si", "4i", 0, 0, 0.2163]], "relaxed_in": "r²SCAN", "starting_structure": "a calculated one from the Open Quantum Materials Database"}, "values": {"unscreened_plasma_energy_of_free_electrons_eV": 2.89, "least_unscreened_plasma_energy_over_polarisations_eV": 2.13, "polarisation_of_plasmon_and_onset": "along a", "lowest_plasmon_eV": 14.8, "interband_onset_eV": null, "reflectance_percent": {"450 nm": 49, "550 nm": 50, "633 nm": 50, "650 nm": 49}, "permittivity_at_633_nm": {"ε1": 8.9, "ε2": 21}, "interband_ε2": {"0.5 eV": 44, "0.75 eV": 19, "1 eV": 23, "1.25 eV": 18, "1.5 eV": 22, "2 eV": 21, "3 eV": 18, "5 eV": 7.4}, "colour_CIELAB": {"L*": 76, "a*": 0, "b*": 1, "C*": 1}, "sunlight_absorbed_by_an_opaque_piece_percent": 49, "daylight_through_a_10_nm_film_percent": 22, "width_of_hyperbolic_range_eV": 0.0, "absorption_of_a_small_sphere_in_water_um2_per_um3": {"400 to 700 nm": 11, "700 to 1350 nm": 4.9}, "mean_interband_ε2_from_800_to_2500_nm": 23}, "ground_state": {"method": "r²SCAN", "program": "dft", "energy_above_hull_meV_per_atom": 33, "magnetic_order": "none"}, "notes_on_the_results": {"notes": ["The free electrons' plasma energy is 2.89 eV (3.9 along a, 2.2 along b and 2.1 along c). The plasmon is given for light polarised along a, where the crystal conducts best. That polarisation's ε₁ first rises through zero at 1.21 eV, but with an ε₂ of 15 that is too damped to count as a plasmon. The lowest zero that is sharp, or has little loss, is the plasmon at 14.80 eV.", "For light polarised along a, the ε₂ of the transitions between bands is already over 1 at 0.3 eV, the lowest energy that is looked at, so no onset is given. A clear window, in which it stays under 1 just above the plasmon, is looked for only where the plasmon lies under 5 eV.", "At 633 nm, depending on the polarisation, it reflects 46% along a, 48% along b and 55% along c, a contrast of 10 points by the unrounded values.", "The absorption of a small sphere of it in water has no strong, clear peak between 0.5 and 5 eV, but rises to 70 μm² per μm³ by 5 eV. The sphere's plasmon needs ε₁ near −3.5 and a small ε₂.", "From 0.3 eV, the lowest energy that is looked at, to 1.21 eV, ε₁ is negative for one polarisation and positive for another, and that is the widest of several such stretches. But to count as hyperbolic it has to be larger in size than ε₂ in both, and no such range is 0.05 eV wide. Within that stretch it comes nearest at 0.77 eV, where ε is −20 + 22i along a, 11 + 15i along b and 20 + 23i along c."]}, "run_times": {"this_property": ["r²SCAN single point with independent-particle optics (11 atoms, 320 k-points, 160-point k-mesh for the optics, 150 bands, k·p interpolation between the k-points): 2.2 min on 4 vCPUs (AMD EPYC)."]}}